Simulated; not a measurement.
{"title": "A matched pair for the selective deposition of HfO₂: HfCl₄, with HCOOH as the inhibitor, on Cu(111) and on HfO₂", "precursor": "HfCl₄ [hafnium tetrachloride]", "inhibitor": "HCOOH [formic acid]", "co-reactant": "H₂O [water]", "series": ["Selective deposition: HfCl₄ [hafnium tetrachloride], after each inhibitor, on two surfaces. The first is bare Cu(111), and the second is amorphous HfO₂ with 6.7 OH per nm²"], "method": "Plane-wave PAW DFT, on periodic slabs. Learned potentials quenched any glass and proposed the poses and paths, and r²SCAN+rVV10 refined the lowest, so it gives the structures, bond lengths and charges. The other functionals' energies are single points on those structures, with hybrids only where the slab has a gap. A lower pose or path may exist, and only a few sorts of first reaction were searched. On a layer those were up to three sorts at what is left of the surface, and one attack on the inhibitor.", "known_errors": "Such calculations failed our test of whether they predict a measured selectivity. A kinetic rule, which we fixed beforehand, turned their energies into a call of growth on one surface, on the other, or with no selectivity. It was right for 22 of 50 published cases (44%), where always saying “no selectivity” is right for 25. Of the 25 selective cases it got 6 and had 3 backwards, and it called 9 of the other 25 selective. Where all the functionals agreed it was right for 19 of 38. On 24 further cases it got 11, as does that same guess. This tests the slabs, the energies and that rule together, and says nothing of any one energy's accuracy. The simpler comparisons of rates that are given here weren't tested themselves, and neither they nor the methods' agreement should be read as a forecast of whether or where a film grows. Each surface is one small, ideal patch, which is taken to stay as it is. A rate is that of the most reactive site that was found, however scarce, so a face with few such sites can seem as reactive as one with many. Steps, grain boundaries, dirt, later reactions, the precursor's decomposition in the gas and the growth of nuclei are left out, so a ratio of first steps' rates isn't a film's selectivity. This method's transition states missed our check against measurements: r²SCAN+rVV10 put 18 of 19, mostly of small molecules on silicon and metals, lower against the gas than experiments do, and was off by 0.38 eV on average (76% of their mean size, or 3.7 decades in a rate at 250 °C), and rev-vdW-DF2 by 0.30 eV (59%). A second check judged r²SCAN+rVV10's mean errors by pass marks that we fixed beforehand. Its measurements are mostly of small molecules, and its desorptions mostly of weakly bound ones, near 200 K. The 55 free-energy barriers to desorption from metals were 22% off, mostly too high, which passes, but is no better than guessing one value for all (rev-vdW-DF2 was 30% off, mostly too low, and misses). Without Au and Ag r²SCAN+rVV10's error is 32%, which would miss. The 31 on bare oxides and graphite were 18% off, which passes (rev-vdW-DF2 was 29% off, and misses). The 20 prefactors of desorption were 1.5 decades off, mostly too high, which only just passes, but is no better than guessing one value for all. The 16 free-energy barriers to a first reaction on metals were 26% off, mostly too low, which misses (rev-vdW-DF2 was 26% off, mostly too low, and misses). The 14 free-energy barriers to a layer's decomposition on metals were 51% off, mostly too high, which misses, and is no better than guessing one value for all (rev-vdW-DF2 was 50% off, and misses). The worst was four times too high, in a perfect layer that left its fragments no free site, and 3 more layers gave no value. The 10 chances that a precursor reacts at a collision were 4.2 decades off, too high in 8, which misses, and is no better than guessing one value for all (rev-vdW-DF2 was 4.0 decades off, too high in 8, and misses). About half of those references are our estimates from the dose that saturates a face, whereas the calculation is for its best site. The 12 chances that H₂ or CH₄ reacts at a collision with a metal were 1.6 decades off, too high in 12, which passes (rev-vdW-DF2 was 1.0 decades off, too high in 10, and passes). The 43 full layers' densities were 27% off, which misses. On metals the outcome was right for 42 of 43 molecules that react on heating, and 18 of 27 that leave whole, which misses. Another 5 of its slowest cases hadn't ended. No rate was checked for a precursor of Mo, Ru or Hf, on a native oxide, or for any precursor on a layer.", "definitions": "Energies are electronic ones, in eV, with no zero-point term. A binding energy, a top and a reaction energy count from the surface and the molecule apart, and are negative where they lie lower. A reaction's top is its highest saddle, or what stands in for one, and its products may lie higher still. Its barrier is that top above the whole molecule's bound state, as it's given. No barrier was searched between that state and the gas or a path's start, so the desorption barrier is taken as the binding's size. A reaction's values are those of the site where its path was followed, and its product may lie lower at another. A table of the fastest reaction's rates takes each method's own fastest at each temperature. But on a layer each reaction's way in from the gas was followed too, and gives the top where it's the harder step. A layer's loss counts from the intact layer, with any co-reactant apart. It's that of one of the better-held molecules, so a weaker one may go sooner, and the last ones later. A method that has no value for it is given r²SCAN+rVV10's in the fates. Those and the uptakes are a freshly dosed layer's, before any co-reactant. A star marks what is bound to the surface, and ·H a molecule or ligand that has taken up a hydrogen.", "rates": {"about": "Rates are by transition-state theory, from each named method's energies on r²SCAN+rVV10's structures, with a value for each temperature. The spread is the range of the methods' logarithms. rev-vdW-DF2 and optB88-vdW are close kin, so their agreement shows little. Gases are ideal, with their translation, rigid rotation, symmetry number and spin. Calculated vibrations are r²SCAN+rVV10's harmonic ones, of the whole molecule and of the surface's light atoms that it engages. A small imaginary one counts as real, and any under 50 cm⁻¹ is raised to that. Vibrations from the clean face are r²SCAN+rVV10's harmonic ones for the same sort of state without the inhibitor, so they leave out any entropy that crowding takes. Estimated vibrations come from a rule of ours, which turns a gas's rigid motions into soft vibrations and is fitted to calculated ones, so their prefactors are only typical ones. On 919 calculated states, most of them outside that fit, it misses the free energy's thermal part by 12% on average (about 13-fold in a rate at 280 °C), and by far more with bulky ligands, so it's shifted to match a like calculated state where there is one. Every site is taken to cover 0.2 nm², to match the calculated one, to ignore its neighbours and to trap each molecule that strikes it while it's empty. Desorption follows from that by detailed balance. “At once” marks a constant over kT/h, about 10¹³ s⁻¹, where this theory fails and no spread is given. A reaction's rate is how fast an unreacted site is converted for good, if that were its only reaction. A product can fall back until its by-product leaves, or until a further step uses it up, which is assumed to take a second. Only the time that a site spends unreacted is counted, so a rate can exceed that step's. A reaction with no barrier, whose product lies below the bound molecule, is taken straight from the gas, with no wait as that molecule, so its rate is an upper limit. A layer's group that leaves as a molecule counts as lost only once it's in the gas. An H atom that splits off an arriving molecule on a metal is assumed not to return. The rate includes the wait for a molecule, so it can't exceed the collisions, and methods that all reach that limit may still differ on the barrier. Tunnelling, other conformers and a weakly bound molecule's free gliding are left out, so the spread isn't the whole error. These are single steps on an ideal face, and not rates of growth.", "celsius": [150, 250, 350], "pressures_Pa": {"precursor": 10, "inhibitor": 100, "co-reactant": 100}}, "surfaces": {"Cu(111)": {"is": "bare Cu(111)", "work_function_eV": {"r²SCAN+rVV10": 4.93}}, "HfO₂": {"is": "amorphous HfO₂ with 6.7 OH per nm²", "note": "This is one patch of 1.2 nm² of one glass, whose sites differ from each other and from other patches'.", "slab's_band_edges_from_the_vacuum_eV": {"r²SCAN+rVV10": {"highest_filled": -5.69, "lowest_empty": -1.4}, "HSE06-D3(BJ)": {"highest_filled": -6.39, "lowest_empty": -1.07}}}}, "precursor_on_the_clean_surfaces": {"Cu(111)": {"cell": "0.88 nm², 64 atoms before the gas, 4×4 k-points and 510 eV", "whole_molecule": {"held_by": "4 bonds between its Hf and the face's Cu and 3 bonds between its Cl and the face's Cu", "shortest_distances_Å": {"its Hf to the face's Cu": 2.51, "its Cl to the face's Cu": 2.43}, "its_most_stretched_bond": "Hf–Cl, by 8%", "bader_charge_of_the_bound_molecule_e": -0.3, "binding_energy_eV": {"r²SCAN+rVV10": -1.24, "rev-vdW-DF2": -0.72, "optB88-vdW": -0.78, "spread": "0.52 eV (42%)"}, "vibrations": "calculated", "desorption": {"log10_prefactor_per_second_at_250_C": 16.5, "log10_rate_constant_per_second": {"r²SCAN+rVV10": [3.0, 7.4], "rev-vdW-DF2": [9.2, 10.6, 11.6], "optB88-vdW": [8.5, 10.1, 11.1]}}}, "fastest_reaction_by_r²SCAN+rVV10_at_250_C": {"equation": "HfCl₄ → HfCl₃* + Cl*", "doubts": ["Some of these results are doubtful; see the notes after them."], "sort": "scission of its Hf–Cl bond", "lengths_at_its_top_Å": {"Hf–Cl, parting": 2.95}, "bader_charge_of_the_gas's_atoms_at_its_end_e": -0.21, "reaction_energy_eV": {"r²SCAN+rVV10": -1.19, "rev-vdW-DF2": -0.71, "optB88-vdW": -0.77, "spread": "0.48 eV (40%)"}, "vibrations": "calculated", "log10_prefactor_per_second_at_250_C": 12.8, "notes_on_the_results": {"doubts": ["By r²SCAN+rVV10 at 250 °C its product mostly falls back, so its rate rests on the assumed further step, and would be higher if that is quicker, as when its parts move apart on the metal or one of them desorbs."]}}}, "HfO₂": {"cell": "1.19 nm², 105 atoms before the gas, 1×1 k-points and 540 eV", "whole_molecule": {"held_by": "2 bonds between its Hf and the face's O, 1 bond between its Cl and the face's Hf and 2 hydrogen bonds between its Cl and the face's H", "shortest_distances_Å": {"its Hf to the face's O": 2.13, "its Cl to the face's Hf": 2.75, "its Cl to the face's H": 2.24}, "its_most_stretched_bond": "Hf–Cl, by 9%", "bader_charge_of_the_bound_molecule_e": -0.12, "binding_energy_eV": {"r²SCAN+rVV10": -2.85, "rev-vdW-DF2": -2.36, "optB88-vdW": -2.59, "HSE06-D3(BJ)": -3.03, "ωB97M-V": -3.01, "spread": "0.67 eV (24%)"}, "vibrations": "calculated", "desorption": {"log10_prefactor_per_second_at_250_C": 17.6, "log10_rate_constant_per_second": {"r²SCAN+rVV10": [-15.0, -8.7, -4.5], "rev-vdW-DF2": [-9.2, -4.1, -0.6], "optB88-vdW": [-11.9, -6.3, -2.5], "HSE06-D3(BJ)": [-17.2, -10.5, -6.0], "ωB97M-V": [-16.9, -10.3, -5.9], "spread": [8.0, 6.4, 5.4]}}}, "fastest_reaction_by_r²SCAN+rVV10_at_250_C": {"equation": "O–H* + HfCl₄ → O–HfCl₃* + HCl", "sort": "exchange of its Cl with the face's O–H", "lengths_at_its_top_Å": {"O–H, parting": 1.39, "H–Cl, forming": 1.43, "Hf–O, forming": 1.88}, "reaction_energy_with_the_by_product_in_the_gas_eV": {"r²SCAN+rVV10": -1.53, "rev-vdW-DF2": -1.23, "optB88-vdW": -1.38, "HSE06-D3(BJ)": -1.68, "ωB97M-V": -1.65, "spread": "0.45 eV (29%)"}, "desorption_barrier_of_the_by_product_eV": {"r²SCAN+rVV10": 0.39, "rev-vdW-DF2": 0.37, "optB88-vdW": 0.41, "HSE06-D3(BJ)": 0.42, "ωB97M-V": 0.34, "spread": "0.08 eV (21%)"}, "vibrations": "calculated", "log10_prefactor_per_second_at_250_C": 12.5}, "other_reactions": [{"equation": "HfCl₄ → HfCl₃* + Cl*", "r²SCAN+rVV10": {"reaction_energy_eV": -2.65}, "notes_on_the_results": {"doubts": ["At 250 °C its product mostly falls back."]}}]}}, "inhibitor_on_the_clean_surfaces": {"Cu(111)": {"cell": "0.88 nm², 64 atoms before the gas, 4×4 k-points and 540 eV", "whole_molecule": {"held_by": "1 bond between its O and the face's Cu", "shortest_distances_Å": {"its O to the face's Cu": 2.12}, "bader_charge_of_the_bound_molecule_e": -0.05, "binding_energy_eV": {"r²SCAN+rVV10": -0.6, "rev-vdW-DF2": -0.4, "optB88-vdW": -0.45, "spread": "0.20 eV (33%)"}, "vibrations": "calculated", "desorption": {"log10_prefactor_per_second_at_250_C": 16.0, "log10_rate_constant_per_second": {"r²SCAN+rVV10": [9.8, 11.0, 11.8], "rev-vdW-DF2": [12.1, 12.8, "at once"], "optB88-vdW": [11.5, 12.4, 13.0], "spread": [2.3, 1.8, null]}}}, "fastest_reaction_by_r²SCAN+rVV10_at_250_C": {"equation": "HCOOH → O₂CH* + H*, by O–H scission", "doubts": ["Some of these results are doubtful; see the notes after them."], "sort": "scission of its O–H bond", "lengths_at_its_top_Å": {"O–H, parting": 1.49}, "bader_charge_of_the_gas's_atoms_at_its_end_e": -0.96, "reaction_energy_eV": {"r²SCAN+rVV10": -1.17, "rev-vdW-DF2": -0.73, "optB88-vdW": -0.78, "spread": "0.44 eV (38%)"}, "vibrations": "calculated", "log10_prefactor_per_second_at_250_C": 12.9, "notes_on_the_results": {"doubts": ["By r²SCAN+rVV10 at 250 °C its H could return within a second, so its rate holds only if that H is carried off."]}}, "other_reactions": [{"equation": "HCOOH → CHO₂* + H*, by C–H scission", "r²SCAN+rVV10": {"reaction_energy_eV": -0.38}}]}, "HfO₂": {"cell": "1.19 nm², 105 atoms before the gas, 1×1 k-points and 540 eV", "whole_molecule": {"held_by": "1 bond between its O and the face's Hf and 1 hydrogen bond between its H and the face's O", "shortest_distances_Å": {"its O to the face's Hf": 2.35, "its H to the face's O": 1.43}, "its_most_stretched_bond": "O–H, by 9%", "bader_charge_of_the_bound_molecule_e": -0.05, "binding_energy_eV": {"r²SCAN+rVV10": -1.24, "rev-vdW-DF2": -1.07, "optB88-vdW": -1.17, "HSE06-D3(BJ)": -1.19, "ωB97M-V": -1.19, "spread": "0.17 eV (14%)"}, "vibrations": "calculated", "desorption": {"log10_prefactor_per_second_at_250_C": 17.3, "log10_rate_constant_per_second": {"r²SCAN+rVV10": [3.1, 5.8, 7.6], "rev-vdW-DF2": [5.2, 7.5, 9.1], "optB88-vdW": [3.9, 6.5, 8.2], "HSE06-D3(BJ)": [3.7, 6.3, 8.1], "ωB97M-V": [3.7, 6.3, 8.1], "spread": [2.1, 1.7, 1.5]}}}, "fastest_reaction_by_r²SCAN+rVV10_at_250_C": {"equation": "OH* + HCOOH → O₂CH* + H₂O", "doubts": ["Some of these results are doubtful; see the notes after them."], "sort": "condensation of its O–H with the face's O–H group", "desorption_barrier_of_the_by_product_eV": {"r²SCAN+rVV10": 1.18, "rev-vdW-DF2": 1.02, "optB88-vdW": 1.11, "HSE06-D3(BJ)": 1.05, "ωB97M-V": 1.17, "spread": "0.16 eV (14%)"}, "vibrations": "calculated", "notes_on_the_results": {"doubts": ["No barrier was found on the path to its product, so its rate is an upper limit."]}}, "other_reactions": [{"equation": "HCOOH → O₂CH* + H*, by O–H scission", "doubts": ["Some of these results are doubtful; see the notes after them."], "r²SCAN+rVV10": {"reaction_energy_eV": -1.55}, "notes_on_the_results": {"doubts": ["At 250 °C its product mostly falls back.", "Its saddle is very loose, or another motion's."]}}]}}, "inhibitor_layers": {"Cu(111)": {"form": "a layer of CHO₂ from HCOOH, held by O–Cu bonds (HCOOH → CHO₂* + ½ H₂)", "molecules_in_the_cell": 10, "molecules_per_nm2": 6.7, "height_Å": 3.6, "bonds_to_the_face": {"O–Cu": {"for_each_molecule": 2.6, "mean_Å": 2.06}}, "share_of_the_face_hidden_from_above": 0.92, "widest_opening_from_above_Å": 0.9, "widest_opening_with_one_missing_Å": 3.0, "energy_of_adding_the_first_eV": {"r²SCAN+rVV10": -0.81, "rev-vdW-DF2": -0.52, "optB88-vdW": -0.62, "spread": "0.29 eV (36%)"}, "loss_by_heat": {"equation": "CHO₂* → H* + CO₂", "doubts": ["Some of these results are doubtful; see the notes after them."], "reaction_energy_with_the_by_product_in_the_gas_eV": {"r²SCAN+rVV10": 0.66, "rev-vdW-DF2": 0.36, "optB88-vdW": 0.49, "spread": "0.30 eV (45%)"}, "vibrations": "calculated", "log10_rate_per_molecule_per_second": {"r²SCAN+rVV10": [3.9, 5.8, 7.1], "rev-vdW-DF2": [5.1, 6.8, 7.9], "optB88-vdW": [4.6, 6.3, 7.5], "spread": [1.2, 1.0, 0.8]}, "notes_on_the_results": {"doubts": ["A stretch of its way has no located saddle, and a higher one may lie there."]}}, "loss_by_H₂O": {"equation": "CHO₂* + H₂O → HCOOH + OH*", "doubts": ["Some of these results are doubtful; see the notes after them."], "reaction_energy_with_the_by_product_in_the_gas_eV": {"r²SCAN+rVV10": 0.32, "rev-vdW-DF2": 0.16, "optB88-vdW": 0.21, "spread": "0.16 eV (50%)"}, "vibrations": "calculated", "log10_rate_per_molecule_per_second": {"r²SCAN+rVV10": [2.9, 3.4, 3.4], "rev-vdW-DF2": [3.9, 3.6, 3.3], "optB88-vdW": [3.9, 3.8, 3.5], "spread": [1.0, 0.4, 0.2]}, "notes_on_the_results": {"doubts": ["This is of H₂O's binding. The face has rearranged under the bound molecule, in that 4 of its Cu–O bonds parted. The binding includes that, and no barrier to it was searched for."]}}}, "HfO₂": {"form": "a layer of CHO₂ from HCOOH, held by O–Hf bonds, in place of some of the face's OH (HCOOH + OH* → CHO₂* + H₂O)", "molecules_in_the_cell": 8, "molecules_per_nm2": 6.7, "height_Å": 1.1, "bonds_to_the_face": {"O–Hf": {"for_each_molecule": 2.4, "mean_Å": 2.27}, "C–Hf": {"for_each_molecule": 0.1, "mean_Å": 2.68}}, "share_of_the_face_hidden_from_above": 0.8, "widest_opening_from_above_Å": 2.9, "widest_opening_with_one_missing_Å": 3.1, "energy_of_adding_the_first_eV": {"r²SCAN+rVV10": -0.68, "rev-vdW-DF2": -0.56, "optB88-vdW": -0.63, "HSE06-D3(BJ)": -0.63, "ωB97M-V": -0.67, "spread": "0.12 eV (18%)"}, "loss_by_H₂O": {"equation": "CHO₂* + H₂O → HCOOH + OH*", "doubts": ["Where a top has no imaginary vibration, its softest one is taken as the reaction's.", "Some of these results are doubtful; see the notes after them."], "reaction_energy_with_the_by_product_in_the_gas_eV": {"r²SCAN+rVV10": 0.57, "rev-vdW-DF2": 0.41, "optB88-vdW": 0.51, "HSE06-D3(BJ)": 0.4, "ωB97M-V": 0.64, "spread": "0.24 eV (42%)"}, "vibrations": "calculated", "log10_rate_per_molecule_per_second": {"r²SCAN+rVV10": [-4.4, -3.3, -2.6], "rev-vdW-DF2": [-6.5, -5.1, -4.1], "optB88-vdW": [-6.2, -4.8, -3.8], "HSE06-D3(BJ)": [-6.7, -5.2, -4.1], "ωB97M-V": [-4.3, -3.4]}, "notes_on_the_results": {"doubts": ["A stretch of its way has no located saddle, and a higher one may lie there.", "Its top has no imaginary vibration among the atoms that were moved, so it's very flat, or needs more of the face to move.", "The layer is crowded, in that its weakest molecule gains 0.9 eV less than a lone one in r²SCAN+rVV10. Any one molecule's loss can relieve that, so a fast loss may only thin the layer."]}}}}, "precursor_on_a_full_layer": {"Cu(111)": {"note": "These take the layer as given, though r²SCAN+rVV10 doesn't show it to stay at 150 or 250 or 350 °C.", "cell": "1.48 nm², with 148 atoms in the slab and its layer, 2×2 k-points and a cutoff of 540 eV", "doubts": ["Some of these results are doubtful; see the notes after them."], "not_searched": ["The products of scission of its Hf–Cl bond didn't keep their bonds as DFT relaxed them."], "whole_molecule": {"held_by": "bonding of its Hf to an inhibitor's O and bonding of its Cl to the face's Cu", "shortest_distances_Å": {"its Cl to the face's Cu": 2.34, "its Hf to an inhibitor's O": 2.12}, "height_of_its_Hf_above_the_undisturbed_layer's_highest_heavy_atom_Å": 1.7, "bader_charge_of_the_bound_molecule_e": 0.01, "binding_energy_eV": {"r²SCAN+rVV10": -1.77, "rev-vdW-DF2": -1.46, "optB88-vdW": -1.7, "spread": "0.31 eV (18%)"}, "vibrations": "estimated", "desorption": {"log10_prefactor_per_second_at_250_C": 16.8, "log10_rate_constant_per_second": {"r²SCAN+rVV10": [-3.5, 0.4, 3.0], "rev-vdW-DF2": [0.2, 3.4], "optB88-vdW": [-2.6, 1.1, 3.6]}}}, "fastest_reaction_by_r²SCAN+rVV10_at_250_C": {"equation": "[CHO₂]* + HfCl₄ → Cl* + [CHO₂]HfCl₃*, where the inhibitor's group is in square brackets", "sort": "an attack at the O that anchors the inhibitor, with a ligand going to the face's Cu", "lengths_at_its_top_Å": {"Hf–Cl, parting": 3.15, "Hf–O, forming": 3.58}, "vibrations": "estimated", "log10_prefactor_per_second_at_250_C": 13.1}, "notes_on_the_results": {"doubts": ["The search moved inhibitors by up to 2.6 Å across the face, and the energies include that. No barrier to those moves was calculated, so the layer may block more than this shows."]}}, "HfO₂": {"cell": "1.19 nm², with 121 atoms in the slab and its layer, 1×1 k-points and a cutoff of 540 eV", "not_searched": ["The layer leaves no site for exchange of its Cl with the face's O–H."], "whole_molecule": {"held_by": "bonding of its Hf to an inhibitor's O", "shortest_distances_Å": {"its Hf to an inhibitor's O": 2.19}, "height_of_its_Hf_above_the_undisturbed_layer's_highest_heavy_atom_Å": 2.2, "bader_charge_of_the_bound_molecule_e": -0.05, "binding_energy_eV": {"r²SCAN+rVV10": -1.28, "rev-vdW-DF2": -1.03, "optB88-vdW": -1.23, "HSE06-D3(BJ)": -1.33, "ωB97M-V": -1.35, "spread": "0.32 eV (25%)"}, "vibrations": "estimated", "desorption": {"log10_prefactor_per_second_at_250_C": 18.6, "log10_rate_constant_per_second": {"r²SCAN+rVV10": [4.7, 7.3, 9.1], "rev-vdW-DF2": [7.6, 9.7, 11.1], "optB88-vdW": [5.2, 7.8, 9.5], "HSE06-D3(BJ)": [4.0, 6.8, 8.7], "ωB97M-V": [3.8, 6.6, 8.5], "spread": [3.8, 3.1, 2.6]}}}, "fastest_reaction_by_r²SCAN+rVV10_at_250_C": {"equation": "[CHO₂]* + HfCl₄ → Cl* + [CHO₂]HfCl₃*, where the inhibitor's group is in square brackets", "doubts": ["Some of these results are doubtful; see the notes after them."], "sort": "an attack at the O that anchors the inhibitor, with a ligand going to the face's Hf", "vibrations": "estimated", "notes_on_the_results": {"doubts": ["A constrained structure stands in for its transition state, so its rate is rough. By r²SCAN+rVV10 at 250 °C its product mostly falls back, so its rate rests on the assumed further step, and would be higher if that is quicker.", "No top was located before its product, and none is given. A constrained structure beyond that product stands in for one in its rates, which would be about the same without it.", "Other bonds changed too, or an inhibitor was pushed up, and the energies include that."]}}}}, "precursor_on_a_layer_with_one_molecule_missing": {"Cu(111)": {"note": "These take the layer as given, though r²SCAN+rVV10 doesn't show it to stay at 150 or 250 or 350 °C.", "cell": "1.48 nm², with 144 atoms in the slab and its layer, 2×2 k-points and a cutoff of 540 eV", "whole_molecule": {"held_by": "bonding of its Hf to an inhibitor's O and bonding of its Cl to the face's Cu", "shortest_distances_Å": {"its Cl to the face's Cu": 2.37, "its Hf to an inhibitor's O": 2.12}, "height_of_its_Hf_above_the_undisturbed_layer's_highest_heavy_atom_Å": 1.3, "bader_charge_of_the_bound_molecule_e": 0.01, "binding_energy_eV": {"r²SCAN+rVV10": -2.21, "rev-vdW-DF2": -1.85, "optB88-vdW": -2.09, "spread": "0.36 eV (16%)"}, "vibrations": "estimated", "desorption": {"log10_prefactor_per_second_at_250_C": 16.8, "log10_rate_constant_per_second": {"r²SCAN+rVV10": [-8.7, -3.8, -0.5], "rev-vdW-DF2": [-4.5, -0.4, 2.4], "optB88-vdW": [-7.3, -2.7, 0.5], "spread": [4.2, 3.4, 2.9]}}}, "reactions": "No further reaction was searched, since in the learned potential the precursor reacts freely with the face itself. The products of scission of its Hf–Cl bond didn't keep their bonds as DFT relaxed them."}, "HfO₂": {"cell": "1.19 nm², with 119 atoms in the slab and its layer, 1×1 k-points and a cutoff of 540 eV", "whole_molecule": {"held_by": "bonding of its Hf to an inhibitor's O", "shortest_distances_Å": {"its Hf to an inhibitor's O": 2.17}, "height_of_its_Hf_above_the_undisturbed_layer's_highest_heavy_atom_Å": 2.1, "bader_charge_of_the_bound_molecule_e": -0.05, "binding_energy_eV": {"r²SCAN+rVV10": -1.33, "rev-vdW-DF2": -1.08, "optB88-vdW": -1.27, "HSE06-D3(BJ)": -1.38, "ωB97M-V": -1.38, "spread": "0.30 eV (23%)"}, "vibrations": "estimated", "desorption": {"log10_prefactor_per_second_at_250_C": 18.2, "log10_rate_constant_per_second": {"r²SCAN+rVV10": [2.6, 7.6], "rev-vdW-DF2": [7.9, 9.6], "optB88-vdW": [3.2, 6.1, 8.0], "HSE06-D3(BJ)": [1.9, 5.0, 7.1], "ωB97M-V": [2.0, 5.1, 7.2]}}}}}, "comparison": {"about": "These are calculated steps on ideal slabs, and no forecast of whether or where a film grows, even where the methods agree. A rule that we built on such steps called 22 of 50 published cases of selective deposition rightly (44%), where always saying “no selectivity” gets 25. What follows comes from the same states as the rates above. The precursor's uptake is how often an empty site gains it for at least a second. Where the bound molecule stays that long, every collision is assumed to count, less any that a calculated saddle before that state turns back. Otherwise it's the collisions times the chance of its likeliest reaction that leaves its central atom there. It has a range where a product can fall back or carry that atom off, or where the whole molecule, if it ignored its neighbours, would fill most sites but leaves within a second, as the further step that uses that state up takes a second or no time. Where r²SCAN+rVV10 has a by-product leave within that second, its calculated exit is the further step, and gives no range. By our own criterion the inhibitor stays where a lone molecule takes the layer's form within 100 s at 100 Pa, and then can't return to the gas within a second. A form that loses an H to a metal, or an acidic one to a bare metallic nitride's N or a metal's adsorbed O (whose hop to the metal is assumed), stays instead unless it's over 0.2 eV uphill in free energy, with that H adsorbed or gone as H₂ at 0.1 Pa, and always where we lack the H's energy. The layer is then taken to be complete, unless heat removes one of its molecules, or takes one over the top of a scission on a metal (other than a β hydrogen's), within a second, which may only thin it, and the precursor then has no rate. Nor has it where a form that wouldn't last crosses such a top, or loses one of two fragments other than H, sooner than it returns to the gas. Otherwise, where no form stays the surface is taken to be clean, though a few molecules may still break there, and where only another form does, whose layer wasn't calculated, the precursor has no rate. A layer is full by our own cut-off on what a further molecule gains, and a missing molecule's site is as it was before the inhibitor came. Further bonds, cross-links and reactions of a molecule's leftover ligands are left out, and only a few sorts of loss were searched. A form that has given off a by-product is assumed not to return, though on a hydroxylated oxide it might, by taking a neighbouring OH's proton.", "the_inhibitor's_fate": {"Cu(111)": {"r²SCAN+rVV10": ["thins or decomposes", "thins or decomposes", "thins or decomposes"], "rev-vdW-DF2": ["thins or decomposes", "thins or decomposes", "thins or decomposes"], "optB88-vdW": ["thins or decomposes", "thins or decomposes", "thins or decomposes"]}, "HfO₂": {"note": "These leave out its decomposition, which has no calculated rate.", "r²SCAN+rVV10": ["stays", "stays", "stays"], "rev-vdW-DF2": ["stays", "stays", "stays"], "optB88-vdW": ["stays", "stays", "stays"], "HSE06-D3(BJ)": ["stays", "stays", "stays"], "ωB97M-V": ["stays", "stays", "stays"]}}, "log10_of_the_precursor's_uptake_on_Cu(111)_over_that_on_HfO₂": {"without the inhibitor": {"r²SCAN+rVV10": ["-3.0 to 0.0", "-5.5 to 0.0", "-7.2 to 0.0"], "rev-vdW-DF2": ["-8.8 to 0.0", "-10.2 to 0.0", "-11.1 to -0.1"], "optB88-vdW": ["-8.1 to 0.0", "-9.6 to 0.0", "-10.6 to 0.0"], "spread": [5.8, 4.7, 3.9]}}, "at_250_C": {"the inhibitor": "By r²SCAN+rVV10, on Cu(111) the inhibitor thins or decomposes, and on HfO₂ it stays. On Cu(111) the layer's form lasts only if the H that it loses is carried off. On Cu(111) heat removes a better-held molecule of the layer in very roughly 10^-6 s (CHO₂* → H* + CO₂, +0.7 eV). What that leaves can differ from the calculated gap. On Cu(111) H₂O removes a better-held molecule of the layer in about 10^-3 s (CHO₂* + H₂O → HCOOH + OH*, +0.3 eV). What that leaves can differ from the calculated gap. On HfO₂ no rate is given for the layer's loss by heat. The film's own surface is like HfO₂, so in this model further doses of the inhibitor would fare on the film as they do there.", "without the inhibitor": "By r²SCAN+rVV10, on Cu(111) the precursor is taken up by reacting (HfCl₄ → HfCl₃* + Cl*), at about 10^-1 s⁻¹, or at about 10^4 s⁻¹ if that product, which can fall back, is used up at once. On HfO₂ the precursor binds by 2.8 eV and stays, and is assumed to be taken up at every collision, which is an upper limit, as any barrier on its way in is left out. Its calculated uptake is left undecided between the two by all 3 methods."}}}